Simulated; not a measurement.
{"title": "A matched pair for the selective deposition of SiO₂: SiH₃(NiPr₂), with no inhibitor, on W(110) and on Si₃N₄", "precursor": "SiH₃(NiPr₂) [(diisopropylamino)silane]", "series": ["Selective deposition: each precursor, with no inhibitor, on two surfaces. The first is bare W(110), and the second is amorphous Si₃N₄ with 4.3 NH₂ and 4.3 NH per nm²"], "method": "Plane-wave PAW DFT, on periodic slabs. Learned potentials quenched any glass and proposed the poses and paths, and r²SCAN+rVV10 refined the lowest, so it gives the structures, bond lengths and charges. The other functionals' energies are single points on those structures, with hybrids only where the slab has a gap. A lower pose or path may exist, and only a few sorts of first reaction were searched.", "known_errors": "Such calculations failed our test of whether they predict a measured selectivity. A kinetic rule, which we fixed beforehand, turned their energies into a call of growth on one surface, on the other, or with no selectivity. It was right for 22 of 50 published cases (44%), where always saying “no selectivity” is right for 25. Of the 25 selective cases it got 6 and had 3 backwards, and it called 9 of the other 25 selective. Where all the functionals agreed it was right for 19 of 38. On 24 further cases it got 11, as does that same guess. This tests the slabs, the energies and that rule together, and says nothing of any one energy's accuracy. The simpler comparisons of rates that are given here weren't tested themselves, and neither they nor the methods' agreement should be read as a forecast of whether or where a film grows. Each surface is one small, ideal patch, which is taken to stay as it is. A rate is that of the most reactive site that was found, however scarce, so a face with few such sites can seem as reactive as one with many. Steps, grain boundaries, dirt, later reactions, the precursor's decomposition in the gas and the growth of nuclei are left out, so a ratio of first steps' rates isn't a film's selectivity. This method's transition states missed our check against measurements: r²SCAN+rVV10 put 18 of 19, mostly of small molecules on silicon and metals, lower against the gas than experiments do, and was off by 0.38 eV on average (76% of their mean size, or 3.7 decades in a rate at 250 °C), and rev-vdW-DF2 by 0.30 eV (59%). A second check judged r²SCAN+rVV10's mean errors by pass marks that we fixed beforehand. Its measurements are mostly of small molecules, and its desorptions mostly of weakly bound ones, near 200 K. The 55 free-energy barriers to desorption from metals were 22% off, mostly too high, which passes, but is no better than guessing one value for all (rev-vdW-DF2 was 30% off, mostly too low, and misses). Without Au and Ag r²SCAN+rVV10's error is 32%, which would miss. The 31 on bare oxides and graphite were 18% off, which passes (rev-vdW-DF2 was 29% off, and misses). The 20 prefactors of desorption were 1.5 decades off, mostly too high, which only just passes, but is no better than guessing one value for all. The 16 free-energy barriers to a first reaction on metals were 26% off, mostly too low, which misses (rev-vdW-DF2 was 26% off, mostly too low, and misses). The 14 free-energy barriers to a layer's decomposition on metals were 51% off, mostly too high, which misses, and is no better than guessing one value for all (rev-vdW-DF2 was 50% off, and misses). The worst was four times too high, in a perfect layer that left its fragments no free site, and 3 more layers gave no value. The 10 chances that a precursor reacts at a collision were 4.2 decades off, too high in 8, which misses, and is no better than guessing one value for all (rev-vdW-DF2 was 4.0 decades off, too high in 8, and misses). About half of those references are our estimates from the dose that saturates a face, whereas the calculation is for its best site. The 12 chances that H₂ or CH₄ reacts at a collision with a metal were 1.6 decades off, too high in 12, which passes (rev-vdW-DF2 was 1.0 decades off, too high in 10, and passes). The 43 full layers' densities were 27% off, which misses. On metals the outcome was right for 42 of 43 molecules that react on heating, and 18 of 27 that leave whole, which misses. Another 5 of its slowest cases hadn't ended. No rate was checked for a precursor of Mo, Ru or Hf, on a native oxide, or for any precursor on a layer. The Si₃N₄ slab isn't in its lowest form. The values here count from the slab as it was prepared, unless they say otherwise.", "definitions": "Energies are electronic ones, in eV, with no zero-point term. A binding energy, a top and a reaction energy count from the surface and the molecule apart, and are negative where they lie lower. A reaction's top is its highest saddle, or what stands in for one, and its products may lie higher still. Its barrier is that top above the whole molecule's bound state, as it's given. No barrier was searched between that state and the gas or a path's start, so the desorption barrier is taken as the binding's size. A reaction's values are those of the site where its path was followed, and its product may lie lower at another. A table of the fastest reaction's rates takes each method's own fastest at each temperature. A star marks what is bound to the surface, and ·H a molecule or ligand that has taken up a hydrogen.", "rates": {"about": "Rates are by transition-state theory, from each named method's energies on r²SCAN+rVV10's structures, with a value for each temperature. The spread is the range of the methods' logarithms. rev-vdW-DF2 and optB88-vdW are close kin, so their agreement shows little. Gases are ideal, with their translation, rigid rotation, symmetry number and spin. Calculated vibrations are r²SCAN+rVV10's harmonic ones, of the whole molecule and of the surface's light atoms that it engages. A small imaginary one counts as real, and any under 50 cm⁻¹ is raised to that. Estimated vibrations come from a rule of ours, which turns a gas's rigid motions into soft vibrations and is fitted to calculated ones, so their prefactors are only typical ones. On 919 calculated states, most of them outside that fit, it misses the free energy's thermal part by 12% on average (about 13-fold in a rate at 280 °C), and by far more with bulky ligands, so it's shifted to match a like calculated state where there is one. Every site is taken to cover 0.2 nm², to match the calculated one, to ignore its neighbours and to trap each molecule that strikes it while it's empty. Desorption follows from that by detailed balance. “At once” marks a constant over kT/h, about 10¹³ s⁻¹, where this theory fails and no spread is given. A reaction's rate is how fast an unreacted site is converted for good, if that were its only reaction. A product can fall back until its by-product leaves, or until a further step uses it up, which is assumed to take a second. Only the time that a site spends unreacted is counted, so a rate can exceed that step's. A reaction with no barrier, whose product lies below the bound molecule, is taken straight from the gas, with no wait as that molecule, so its rate is an upper limit. An H atom that splits off an arriving molecule on a metal is assumed not to return. The rate includes the wait for a molecule, so it can't exceed the collisions, and methods that all reach that limit may still differ on the barrier. Tunnelling, other conformers and a weakly bound molecule's free gliding are left out, so the spread isn't the whole error. These are single steps on an ideal face, and not rates of growth.", "celsius": [150, 250, 350], "pressures_Pa": {"precursor": 10}}, "surfaces": {"W(110)": {"is": "bare W(110)", "work_function_eV": {"r²SCAN+rVV10": 4.99}}, "Si₃N₄": {"is": "amorphous Si₃N₄ with 4.3 NH₂ and 4.3 NH per nm²", "note": "This is one patch of 1.2 nm² of one glass, whose sites differ from each other and from other patches'. Its top has tetrahedra that share an edge, which may be unusually reactive.", "slab's_band_edges_from_the_vacuum_eV": {"r²SCAN+rVV10": {"highest_filled": -4.53, "lowest_empty": -0.76}, "HSE06-D3(BJ)": {"highest_filled": -5.15, "lowest_empty": -0.75}}}}, "precursor_on_the_clean_surfaces": {"W(110)": {"cell": "1.13 nm², 64 atoms before the gas, 3×3 k-points and 510 eV", "whole_molecule": {"held_by": "3 bonds between its Si and the face's W and 3 bonds between its H and the face's W", "shortest_distances_Å": {"its Si to the face's W": 2.49, "its H to the face's W": 1.8}, "its_most_stretched_bond": "Si–H, by 18%", "bader_charge_of_the_bound_molecule_e": -0.64, "binding_energy_eV": {"r²SCAN+rVV10": -3.71, "rev-vdW-DF2": -3.17, "optB88-vdW": -3.0, "spread": "0.71 eV (19%)"}, "vibrations": "calculated", "desorption": {"log10_prefactor_per_second_at_250_C": 19.0, "log10_rate_constant_per_second": {"r²SCAN+rVV10": [-24.8, -16.4, -10.8], "rev-vdW-DF2": [-18.4, -11.2, -6.4], "optB88-vdW": [-16.5, -9.7, -5.1], "spread": [8.3, 6.7, 5.7]}}}, "fastest_reaction_by_r²SCAN+rVV10_at_250_C": {"equation": "SiH₃(NiPr₂) → SiH₂(NiPr₂)* + H*", "doubts": ["Some of these results are doubtful; see the notes after them."], "sort": "scission of its Si–H bond", "bader_charge_of_the_gas's_atoms_at_its_end_e": -0.89, "vibrations": "calculated", "notes_on_the_results": {"doubts": ["No barrier was found on the path to its product, so its rate is an upper limit."]}}, "log10_rate_of_the_fastest_reaction_per_site_per_second": {"r²SCAN+rVV10": [4.3, 4.3, 4.3], "rev-vdW-DF2": [4.3, 4.3, 4.3], "optB88-vdW": [4.3, 4.3, 4.3], "spread": [0.0, 0.0, 0.0]}, "other_reactions": [{"equation": "SiH₃(NiPr₂) → SiH₃* + NiPr₂*", "doubts": ["Some of these results are doubtful; see the notes after them."], "r²SCAN+rVV10": {"top_eV": -3.14}, "notes_on_the_results": {"doubts": ["At 250 °C its product mostly falls back.", "Its reaction energy is that of a lower form of the product, to which no way was calculated."]}}]}, "Si₃N₄": {"cell": "1.16 nm², 105 atoms before the gas, 1×1 k-points and 510 eV", "whole_molecule": {"held_by": "no bond or hydrogen bond, going by distances", "shortest_distances_Å": {"its Si to the face's H": 2.71}, "bader_charge_of_the_bound_molecule_e": -0.01, "binding_energy_eV": {"r²SCAN+rVV10": -0.68, "rev-vdW-DF2": -0.59, "optB88-vdW": -0.82, "HSE06-D3(BJ)": -0.81, "ωB97M-V": -0.78, "spread": "0.23 eV (34%)"}, "vibrations": "calculated", "desorption": {"log10_prefactor_per_second_at_250_C": 17.8, "log10_rate_constant_per_second": {"r²SCAN+rVV10": [11.0, 12.3, "at once"], "rev-vdW-DF2": [12.0, "at once", "at once"], "optB88-vdW": [9.4, 11.0, 12.1], "HSE06-D3(BJ)": [9.4, 11.0, 12.1], "ωB97M-V": [9.8, 11.3, 12.3], "spread": [2.6, null, null]}}}, "fastest_reaction_by_r²SCAN+rVV10_at_250_C": {"equation": "N–H* + SiH₃(NiPr₂) → N–SiH₃* + HNiPr₂", "doubts": ["Some of these results are doubtful; see the notes after them."], "sort": "exchange of its NiPr₂ with the face's N–H", "lengths_at_its_top_Å": {"N–H, parting": 1.18, "H–N, forming": 1.44, "Si–N, forming": 1.86}, "barrier_eV": {"r²SCAN+rVV10": 1.21, "rev-vdW-DF2": 1.17, "optB88-vdW": 1.24, "HSE06-D3(BJ)": 1.19, "ωB97M-V": 1.35, "spread": "0.18 eV (15%)"}, "top_eV": {"r²SCAN+rVV10": 0.53, "rev-vdW-DF2": 0.58, "optB88-vdW": 0.42, "HSE06-D3(BJ)": 0.37, "ωB97M-V": 0.57, "spread": "0.21 eV (40%)"}, "reaction_energy_with_the_by_product_in_the_gas_eV": {"r²SCAN+rVV10": -0.5, "rev-vdW-DF2": -0.48, "optB88-vdW": -0.51, "HSE06-D3(BJ)": -0.6, "ωB97M-V": -0.51, "spread": "0.12 eV (24%)"}, "desorption_barrier_of_the_by_product_eV": {"r²SCAN+rVV10": 0.41, "rev-vdW-DF2": 0.34, "optB88-vdW": 0.54, "HSE06-D3(BJ)": 0.47, "ωB97M-V": 0.48, "spread": "0.20 eV (49%)"}, "vibrations": "calculated", "log10_prefactor_per_second_at_250_C": 11.4, "notes_on_the_results": {"doubts": ["Another proposed path, which might be lower, came to nothing in DFT."]}}, "log10_rate_of_the_fastest_reaction_per_site_per_second": {"r²SCAN+rVV10": [-8.3, -7.1, -6.3], "rev-vdW-DF2": [-8.9, -7.7, -6.8], "optB88-vdW": [-7.0, -6.1, -5.5], "HSE06-D3(BJ)": [-6.5, -5.7, -5.1], "ωB97M-V": [-8.9, -7.6, -6.7], "spread": [2.4, 2.0, 1.7]}, "other_reactions": [{"equation": "N–H* + SiH₃(NiPr₂) → N–SiH₂(NiPr₂)* + H₂", "doubts": ["Some of these results are doubtful; see the notes after them."], "r²SCAN+rVV10": {"top_eV": 0.64, "reaction_energy_with_the_by_product_in_the_gas_eV": -0.91, "the_same_with_the_product_settled_to_a_lower_form_which_the_rates_do_not_use_eV": -1.09}, "notes_on_the_results": {"doubts": ["Another proposed path, which might be lower, came to nothing in DFT."]}}]}}, "comparison": {"about": "These are calculated steps on ideal slabs, and no forecast of whether or where a film grows, even where the methods agree. A rule that we built on such steps called 22 of 50 published cases of selective deposition rightly (44%), where always saying “no selectivity” gets 25. What follows comes from the same states as the rates above. The precursor's uptake is how often an empty site gains it for at least a second. Where the bound molecule stays that long, every collision is assumed to count, less any that a calculated saddle before that state turns back. Otherwise it's the collisions times the chance of its likeliest reaction that leaves its central atom there. It has a range where a product can fall back or carry that atom off, or where the whole molecule, if it ignored its neighbours, would fill most sites but leaves within a second, as the further step that uses that state up takes a second or no time. Where r²SCAN+rVV10 has a by-product leave within that second, its calculated exit is the further step, and gives no range.", "log10_of_the_precursor's_uptake_on_W(110)_over_that_on_Si₃N₄": {"r²SCAN+rVV10": [12.6, 11.4, 10.6], "rev-vdW-DF2": [13.3, 12.0, 11.1], "optB88-vdW": [11.4, 10.4, 9.8], "spread": [1.9, 1.6, 1.3]}, "at_250_C": "By r²SCAN+rVV10, on W(110) the precursor binds by 3.7 eV and stays, and is assumed to be taken up at every collision, which is an upper limit, as any barrier on its way in is left out. On Si₃N₄ the precursor is taken up by reacting (N–H* + SiH₃(NiPr₂) → N–SiH₃* + HNiPr₂), at about 10^-7 s⁻¹. On Si₃N₄ that reaction may have an easier way than the one that is given, so the rate may be too low. Its calculated uptake is at least tenfold faster on W(110) by all 3 methods."}, "run_times": {"about": "Measured hours of all the calculations that this pair draws on, most of which other records share. A card is a GPU.", "programs": ["dft", "dft", "PET-MAD-S 1.6.0", "simple-dftd3 1.7"], "r²SCAN+rVV10": {"core_hours": 346.99}, "rev-vdW-DF2": {"core_hours": 17.31}, "optB88-vdW": {"core_hours": 17.05}, "HSE06-D3(BJ)": {"core_hours": 12.25}, "ωB97M-V": {"core_hours": 49.61, "card_hours": 0.01}, "searches, and other runs": {"core_hours": 103.81, "card_hours": 0.07}}}